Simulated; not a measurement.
{"formula": "BaCu4Sb2", "space_group": "R-3m", "property": "optical response and colour of a metal", "method": {"name": "r²SCAN", "program": "dft", "known_error": "In our tests on 21 metals, its reflectance near 633 nm missed the measured one by 4 percentage points in the median, but by 19 to 28 in copper, TiN and AuAl₂, and in an earlier test by 38 in VN."}, "notes": ["The spectrum is that of independent particles, without local fields or spin–orbit coupling. The free electrons' damping isn't calculated, but taken as 0.1 eV. The transitions between bands are smeared by 0.1 eV, and their lifetimes, which would smooth peaks and dips, are left out.", "A reflectance is a flat surface's at normal incidence, and the colour is that of its mirror reflection in daylight. They and ε are means over polarisations. The film is free-standing and has that mean ε, and the sunlight is AM1.5G. The sphere is far smaller than the wavelength, and a value for a range is a mean over photon energy.", "r²SCAN puts the filled d bands of Cu too high, so any transitions from them begin too low, in a true metal by some tenths of an eV.", "The lowest plasmon is taken as the first energy at which ε₁ rises through zero with an ε₂ under 2, or under 5 if that zero is sharp. The strongest peak of energy loss can lie far higher. Over 8 eV ε₁ often grazes zero, so the plasmon can be many eV wide, and another zero could have counted. Its energy hasn't been tested against measurement."], "structure": {"cell": {"a": 4.368, "c": 26.094}, "sites": [["Ba", "3a", 0, 0, 0], ["Cu", "6c", 0, 0, 0.1414], ["Cu", "6c", 0, 0, 0.45], ["Sb", "6c", 0, 0, 0.2424]], "relaxed_in": "r²SCAN", "starting_structure": "a calculated one from the Alexandria database"}, "values": {"unscreened_plasma_energy_of_free_electrons_eV": 3.51, "least_unscreened_plasma_energy_over_polarisations_eV": 2.97, "polarisation_of_plasmon_and_onset": "across c", "lowest_plasmon_eV": 12.15, "interband_onset_eV": null, "reflectance_percent": {"450 nm": 46, "550 nm": 46, "633 nm": 44, "650 nm": 44}, "permittivity_at_633_nm": {"ε1": 9.8, "ε2": 16}, "interband_ε2": {"0.5 eV": 17, "0.75 eV": 11, "1 eV": 9.4, "1.25 eV": 8.1, "1.5 eV": 10, "2 eV": 16, "3 eV": 13, "5 eV": 7.6}, "colour_CIELAB": {"L*": 73, "a*": 0, "b*": 0, "C*": 0}, "sunlight_absorbed_by_an_opaque_piece_percent": 55, "daylight_through_a_10_nm_film_percent": 27, "width_of_hyperbolic_range_eV": 0.0, "absorption_of_a_small_sphere_in_water_um2_per_um3": {"400 to 700 nm": 13, "700 to 1350 nm": 6.5}, "mean_interband_ε2_from_800_to_2500_nm": 10}, "ground_state": {"method": "r²SCAN", "program": "dft", "energy_above_hull_meV_per_atom": 88, "magnetic_order": "none"}, "notes_on_the_results": {"notes": ["The free electrons' plasma energy is 3.51 eV (3.7 across c and 3.0 along c). The plasmon is given for light polarised across c, where the crystal conducts best. That polarisation's ε₁ first rises through zero at 1.10 eV, but with an ε₂ of 11 that is too damped to count as a plasmon. The lowest zero that is sharp, or has little loss, is the plasmon at 12.15 eV.", "Up to 8 eV, the mean ε₂ of the transitions between bands has a local peak of 17 at 2.2 eV. For light polarised across c, the ε₂ of the transitions between bands is already over 1 at 0.3 eV, the lowest energy that is looked at, so no onset is given. A clear window, in which it stays under 1 just above the plasmon, is looked for only where the plasmon lies under 5 eV.", "Between 0.5 and 5 eV, a small sphere of it in water absorbs with its most prominent peak at 1.16 eV, where its cross-section for each volume is 8.3 μm² per μm³ and ε is 1.4 + 9.3i for the polarisation that absorbs most. By 5 eV that cross-section has risen further, to 67. The sphere's plasmon needs ε₁ near −3.5 and a small ε₂.", "From 3.04 eV to 4.30 eV, ε₁ is negative for one polarisation and positive for another, and that is the widest of several such stretches. But to count as hyperbolic it has to be larger in size than ε₂ in both, and no such range is 0.05 eV wide. Within that stretch it comes nearest at 3.96 eV, where ε is −1.6 + 9.1i across c and 4.3 + 11i along c."]}, "run_times": {"this_property": ["r²SCAN single point with independent-particle optics (7 atoms, 400 k-points, 106 bands, k·p interpolation between the k-points): 69 s on 4 vCPUs (Intel Xeon)."]}}